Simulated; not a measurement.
{"formula": "Na3U3SnS8", "space_group": "R-3m", "property": "magnetic ground state among collinear orders", "method": {"name": "r²SCAN", "program": "dft", "known_error": "On compounds of Ce, Yb and the actinides in our tests, it told rightly whether a magnet has a net moment or is an antiferromagnet in 29 of 41, and gave moments to 30 of 43 that have no magnetic order. Its competing phases and elements may have used any of our builds. Put on one zero, their energies agreed within 0.13 meV per atom in nine of ten, but about one magnetic run in fifty ended in another state."}, "notes": ["The moments are spins alone, and a site's is that within a sphere whose radius is about 0.4 of its atom's shortest bond.", "A label such as S1 counts that element's sites, in the structure's order.", "The values with spin–orbit coupling rest on a further run, with no atom moved and the spins started along c. All the others leave it out. A small change in an actinide's spin doesn't show that the coupling matters little.", "The polarisation is averaged over about 0.1 eV.", "A partly filled 5f shell has several states in r²SCAN, and a calculation can end in one that is up to 0.1 eV per atom above the lowest, with another gap and another ranking of the magnetic orders.", "The moments on uranium are the spins alone, without the orbital moment, which opposes the spin and is usually as large or larger. The real moments on uranium, and their order, may be quite different, or they may vanish.", "r²SCAN can give a metal moments that are too large, or that the real one lacks, and can choose the wrong order."], "caution": "Some of these results are doubtful; see the notes after them.", "values": {"magnetic_order": "ferromagnetic", "kind_of_order_is_decided_in_this_method": false, "net_moment_μB_per_formula_unit": 7.0, "magnetisation_T": 0.22, "site_moments_μB": {"U": 2.16, "S1": -0.05, "S2": -0.06}, "spin_polarisation_at_fermi_level_percent": 100, "whole_band_gap_of_the_insulating_spin_eV": 1.78, "with_spin_orbit": {"sizes_of_spin_moments_μB": {"U": 2.02}, "net_spin_moment_μB_per_formula_unit": 6.65}, "without_it_on_the_same_k_points": {"sizes_of_spin_moments_μB": {"U": 2.16}, "net_spin_moment_μB_per_formula_unit": 7.0}, "list_of_orders": [{"order": "parallel spins", "energy_meV_per_magnetic_atom": 0}, {"order": "spins opposed in none of the U–U pairs at 4.08 Å, all at 6.92 Å and none at 7.07 Å", "energy_meV_per_magnetic_atom": 0.4}, {"order": "spins opposed in 1/3 of the U–U pairs at 4.08 Å, 1/3 at 6.92 Å and 2/3 at 7.07 Å", "energy_meV_per_magnetic_atom": 62}, {"order": "spins opposed in 2/3 of the U–U pairs at 4.08 Å, 1/3 at 6.92 Å and 1/3 at 7.07 Å", "energy_meV_per_magnetic_atom": 74}]}, "structure": {"cell": {"a": 8.162, "c": 19.511}, "sites": [["Na", "9d", 0.5, 0, 0.5], ["U", "9e", 0.5, 0, 0], ["Sn", "3a", 0, 0, 0], ["S", "6c", 0, 0, 0.2559], ["S", "18h", 0.1606, 0.8394, 0.5924]], "relaxed_in": "r²SCAN", "starting_structure": "a calculated one from the Alexandria database"}, "ground_state": {"method": "r²SCAN", "program": "dft", "energy_above_hull_meV_per_atom": 51}, "notes_on_the_results": {"notes": ["By their coarse meshes of k-points, the list's energies can be several meV off.", "The magnetic order is undecided, since the lowest states are too close to rank with confidence. One of them has opposed spins and no net moment, and the values are for another.", "This is the lowest state found from eight collinear starts. The list's distances and energies, per U, are from rougher runs with fewer k-points, on the structure relaxed from parallel spins. With the full k-points, and relaxed only where that promised a gain, the best other state lies 0.8 meV per U higher. The list leaves out further states, from +74 up.", "It is a half-metal, with its gap in the minority spin. r²SCAN puts the filled 5f levels of uranium too high and the empty ones too low, which can close a gap, and then makes its magnetic order and spin polarisation unreliable."]}}